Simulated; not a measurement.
{"formula": "Sc3Ga5O12", "space_group": "Ia-3d", "property": "Bader charges", "method": {"name": "r²SCAN, with Bader's analysis of the density", "program": "our DFT code", "known_error": "In our tests on over 100 crystals, our DFT code's and VASP's mean charges of an element differed by 0.01 e in the median, and by about 0.3 e at most, in perchlorates, where our DFT code's match a calculation with all the electrons."}, "notes": ["Sites are numbered by element in the order of the structure's list, and are given only where an element's atoms differ by 0.05 e or more.", "A Bader charge is not an oxidation state: in a salt it's usually smaller, and in an alloy it also counts how the atoms share the space.", "Our own script averages the atoms' charges, and gives any maximum of the density on a bond between two like atoms of a non-metal or metalloid to those atoms.", "The remaining notes are on the crystal's structure and ground state.", "The gap in r²SCAN is typically 20 to 30% too narrow, by our tests."], "structure": {"cell": {"a": 11.95}, "sites": [["Sc", "24c", 0.125, 0, 0.25], ["Ga", "16a", 0, 0, 0], ["Ga", "24d", 0.375, 0, 0.25], ["O", "96h", 0.0242, 0.0596, 0.6519]], "relaxed_in": "r²SCAN", "starting_structure": "a calculated one from the Alexandria database"}, "values": {"mean_charges_e": {"Sc": 2.16, "Ga": 1.95, "O": -1.35}, "charges_of_unlike_sites_e": {"Ga1": 2.03, "Ga2": 1.9}, "mean_basin_volumes_Å3": {"Sc": 8.7, "Ga": 7.8, "O": 12.3}}, "ground_state": {"method": "r²SCAN", "program": "our DFT code", "energy_above_hull_meV_per_atom": 51, "magnetic_order": "none"}, "run_times": {"this_property": ["Our DFT code, r²SCAN single point with Bader charges (80 atoms, 4×4×4 k-mesh): 84 s on 16 vCPUs (Intel Xeon)."]}}